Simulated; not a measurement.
{"property": "adsorption energy", "adsorbate": "EtOH", "adsorbate_name": "ethanol", "adsorbate_formula": "C2H6O", "surface": "bare WC(0001), ending in W", "series": ["Adsorption of water and the alcohols, ROH, on bare WC(0001), ending in W, changing the group R", "Adsorption of EtOH on the bare close-packed faces of TiN, TaN and WC, changing the compound"], "definition": "The energy of the slab with one adsorbate, less those of the relaxed clean slab and the free adsorbate, so that a negative one means binding. It has no zero-point, thermal or spin–orbit term.", "method": "Plane-wave PAW DFT, with a dipole correction and Gaussian smearing of 0.2 eV, extrapolated to none. r²SCAN+rVV10 relaxed the slabs at a cutoff of 570 eV with a shifted 2×2 mesh, and their energies are single points with a Γ-centred 3×3 mesh. rev-vdW-DF2 and vdW-DF2 each relaxed the lowest structure and its references again, with no search of its own (so a looser form may be lower in it) and with the slab scaled to its own lattice, at 510 eV (570 for vdW-DF2). The free adsorbate is in a box, at Γ with 0.01 eV of smearing, relaxed from a conformer that the learned potential OrbMol chose. The DFT code's cutoffs are the middle of a smooth edge, and its single points have its search for lower electronic states. The slab's runs have no spin.", "slab": "The slab was cut from the bulk crystal, with 7 atomic layers, and W outermost on both sides. The lowest 3 are held at the bulk's places. Its cell has 48 W and 36 C, and one adsorbate on one side, which is 1.14 per nm².", "search": "The learned potential PET-MAD with D3 and another learned potential proposed poses from 240 starts and 48 further moves. DFT took a few steps in 10 trials, and went on to relax 4. The search was for the whole molecule, and didn't look for its reactions, whose products may lie much lower. Starts were put in contact, so a barrier may lie between the gas and a structure here.", "known_errors": "Against 5 measured energies of small molecules on RuO₂, IrO₂ and TiN, r²SCAN+rVV10 failed our check. It missed them by 0.47 eV on average (41% of their mean), mostly binding too strongly. The other methods' errors in the energies were 31% in rev-vdW-DF2, 17% in vdW-DF2 and 36% in RPBE. Against the RPA on its own structures, on Cu, Ru, Mo and TiN, r²SCAN+rVV10 bound molecules more strongly by 0.42 eV on average (44%, in 38 cases), and atoms and radicals by 0.45 eV (12%, in 17). rev-vdW-DF2 did so by 21% and 13%. In 70 random cases, two searches that were at least as thorough as this one differed by over 0.05 eV in five (by up to 1.2 eV, or about 50%), and in a sixth only one of them found a minimum with the molecule whole. So a lower structure is missed in a few per cent or more. In 25 cases, 1.3 to 2 times the area moved the energy by 0.02 eV on average (1%), and 0.19 at most. On ten metallic faces two more held layers moved CO's and O's energies by 0.06 eV on average (2%), and by 0.13 at most.", "adsorption_energy_eV": {"r²SCAN+rVV10": -1.07, "rev-vdW-DF2": -0.96, "vdW-DF2": -0.74}, "agreement": "The 3 functionals agree on the sign. They span 0.33 eV, or 31% of r²SCAN+rVV10's value.", "log10_of_the_desorption_rate_per_s": {"about": "Only an estimate, which takes the binding energy for the barrier. Its prefactor of 1e16 per second is assumed, and could be off by two or three powers of ten. Each 0.1 eV of error in the energy is about another, and r²SCAN+rVV10 mostly binds too strongly, so the true rate is probably higher, and may lie outside the range. A reaction may come first.", "150 °C": {"r²SCAN+rVV10": 3, "range_over_the_functionals": [3, 7]}, "300 °C": {"r²SCAN+rVV10": 7, "range_over_the_functionals": [7, 9]}}, "in_r²SCAN+rVV10": {"geometry": {"about": "A bond here is a distance within 0.4 Å of the sum of two covalent radii, or 0.3 Å with H.", "binding": "Its O is bonded to 1 W of the surface.", "bonds_to_the_surface": {"adsorbate O (which had bonds to 1 C and 1 H) to surface W (which had 3 C among its neighbours)": {"ang": [2.25], "bond_index_ICOBI": [0.31]}}, "height_of_its_lowest_O_over_the_outermost_W_ang": 2.31, "its_most_changed_bonds_free_and_adsorbed_ang": {"C–O": [[1.426, 1.451]]}, "angles_free_and_adsorbed_deg": {"at its bonded O": [[108.3], [109.6]]}, "largest_move_in_the_slab_but_for_H_ang": {"W": 0.07}, "shortest_distance_to_its_periodic_images_ang": 7.72}, "parts_of_the_energy_eV": {"straining_the_slab": 0.06, "straining_the_adsorbate": 0.03, "joining_the_two_in_those_shapes": -1.16}, "rVV10's_term_within_the_whole_eV": -0.28, "bader_charges_e": {"net_on_the_adsorbate's_atoms": -0.01, "at_its_closest_bonds_before_and_after": {"adsorbate O (which had bonds to 1 C and 1 H)": [-1.11, -1.18], "surface W (which had 3 C among its neighbours)": [0.72, 0.96]}}, "dipole_of_the_free_adsorbate_debye": 1.54, "work_function_clean_and_covered_eV": [5.17, 4.03], "d_band_centre_of_the_clean_site_from_the_fermi_level_eV": {"W": 0.42}, "structure": {"about": "In Å, from the slab's nearest atom, with z along the outward normal.", "cell_ang": [[10.071, 0.0, 0.0], [-5.035, 8.721, 0.0], [0.0, 0.0, 29.0]], "adsorbate": ["C -0.60 -0.10 4.57", "C -1.05 -0.08 3.13", "O 0.09 0.02 2.25", "H -0.02 0.80 4.81", "H 0.02 -0.98 4.78", "H -1.47 -0.14 5.23", "H -1.63 -0.97 2.86", "H -1.66 0.80 2.90", "H 0.72 -0.69 2.45"], "nearest_atoms_of_the_slab": ["W 0.00 0.00 0.00", "W -2.52 -1.47 -0.07", "W -2.52 1.46 -0.07", "W 2.54 -1.46 -0.07", "W 0.00 -2.92 -0.07", "W 2.54 1.45 -0.07", "W 0.00 2.92 -0.07", "C 1.67 -0.01 -1.41", "C -0.83 1.44 -1.42", "C -0.83 -1.44 -1.41"]}}, "as_the_other_functionals_relaxed_it": {"rev-vdW-DF2": {"lattice_longer_by_percent": 0.3, "bond_from_its_O_to_W_ang": 2.27}, "vdW-DF2": {"lattice_longer_by_percent": 2.4, "bond_from_its_O_to_W_ang": 2.35}}, "orbital_levels_from_the_vacuum_eV": {"about": "An empty level within 1.2 eV of the vacuum is left out.", "r²SCAN+rVV10": {"free_adsorbate": {"highest_filled": -6.51}}}, "runs_below": "They are those on the slab with its adsorbate, and any that ran out of memory. The references' had like inputs, and are left out with their warnings. The first steps were stopped after six on purpose, which the DFT code can call a failure.", "run_times": ["relaxations with a learned potential, and not DFT (93 atoms): 13 s on one shared H100.", "search for poses with the learned potential PET-MAD-S 1.6.0 and D3 (93 atoms): 968 s on 16 vCPUs (Intel Xeon).", "r²SCAN+rVV10 first steps from several poses in the DFT code, 3 runs (93 atoms): 290 to 881 s each on 8 vCPUs (AMD EPYC, Intel Xeon).", "r²SCAN+rVV10 relaxation, 4 runs (93 atoms): 263 to 783 s each on 8 vCPUs (AMD EPYC, Intel Xeon).", "r²SCAN+rVV10 single point, 3 runs (93 atoms): 289 to 980 s each on 8 vCPUs (AMD EPYC, Intel Xeon).", "rev-vdW-DF2 relaxation (93 atoms): 441 s on 8 vCPUs (Intel Xeon).", "rev-vdW-DF2 single point (93 atoms): 115 s on 8 vCPUs (Intel Xeon).", "vdW-DF2 relaxation (93 atoms): 282 s on 8 vCPUs (AMD EPYC).", "vdW-DF2 single point (93 atoms): 363 s on 8 vCPUs (Intel Xeon)."]}